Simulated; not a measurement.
{"formula": "Pb2Mn(BO3)2", "space_group": "C2/m", "property": "effective masses", "method": {"name": "r²SCAN+U without spin–orbit coupling or phonons, as the bare bands' conductivity masses, averaged over each edge's carriers at 300 K", "program": "The DFT code and BoltzTraP2 26.3.1"}, "notes": ["A carrier's mass is the harmonic mean over directions.", "The distance to the next band is the least at one k-point, among the states within 0.1 eV of the edge.", "The masses are averaged over magnetic domains.", "Spin–orbit coupling on its heavy atoms can change the masses markedly.", "The moments are held in their order, which a real crystal may have lost at 300 K. Another order, even of nearly the same energy, can halve or double a heavy mass.", "Values are capped at 50 mₑ. A heavier mass is only rough, and the interpolation's noise can make it far too light.", "These masses can depend strongly on the U, and with the same U two codes differed by a quarter in one of our tests. Real carriers in such a crystal may hop as small polarons, which are left out.", "The remaining notes are on the crystal's structure and ground state.", "In our tests on oxides of divalent Mn or Ni, the gap in r²SCAN with a U was mostly too narrow, by up to 1.8 eV.", "With spin–orbit coupling a gap in r²SCAN+U is usually too narrow, so it needn't be nearer the real one than the gap without.", "r²SCAN+U can choose the wrong magnetic order, or give one to a crystal that really has none."], "caution": "Some of these results are doubtful; see the notes after them.", "structure": {"cell": {"a": 9.237, "b": 5.272, "c": 6.306, "beta": 118.15}, "sites": [["Pb", "4i", 0.2083, 0, 0.6879], ["Mn", "2a", 0, 0, 0], ["B", "4i", 0.444, 0, 0.2333], ["O", "4i", 0.2778, 0, 0.1529], ["O", "8j", 0.0303, 0.2749, 0.2697]], "relaxed_in": "r²SCAN+U (U = 1.7 eV on Mn)", "starting_structure": "a calculated one from the Alexandria database"}, "values": {"electron_mass_mₑ": 0.51, "electron_masses_by_direction_mₑ": {"at 4° from the normal to the bc plane": 0.37, "at 4° from c": 0.58, "along b": 0.71}, "electron_density_of_states_mass_mₑ": 0.52, "effective_density_of_conduction_states_at_300_K_per_cm3": 9.5e+18, "distance_to_the_next_conduction_band_of_its_spin_eV": 0.83, "hole_mass_mₑ": 38, "hole_masses_by_direction_mₑ": {"at 6° from the normal to the ab plane": 28, "along b": 32, "at 6° from a": "over 50"}, "hole_density_of_states_mass_mₑ": 21, "effective_density_of_valence_states_at_300_K_per_cm3": 2.4e+21, "distance_to_the_next_valence_band_of_its_spin_eV": 0.38}, "ground_state": {"method": "r²SCAN+U", "program": "dft", "energy_above_hull_meV_per_atom": 24, "magnetic_order": "antiferromagnetic"}, "notes_on_the_results": {"notes": ["Holes: 28.5 mₑ at 6° from the normal to the ab plane, 31.8 along b and 77 at 6° from a, with a harmonic mean of 37.7. Their density-of-states mass, with all bands and valleys, is 20.9 mₑ. At the edge's own wavevector, the next band of its spin lies 0.71 eV lower. Among the states within 0.1 eV of the edge, that vertical distance falls to about 0.38 eV.", "The magnetic cell is twice as large as the crystal's primitive cell. That folds the bands, so the next band can be the same one, brought from another wavevector."], "on_the_method": {"known_error": "We have no test on magnets or on bands as narrow as its holes', whose masses depend strongly on the functional and the U, and whose real carriers often hop as small polarons."}}, "run_times": {"this_property": ["r²SCAN+U single point with band energies, 6 runs (22 atoms, 144 k-points, spin-polarised): from 21 s (bands at 1 k-point) to 90 s (bands at 320 k-points) on 16 vCPUs (Intel Xeon), summing to 6.1 min.", "BoltzTraP2, band interpolation and Boltzmann transport (22 atoms, 6 bands, 549 irreducible k-points): 13 s on 4 vCPUs (AMD EPYC).", "Together these used 98 vCPU-minutes."]}}